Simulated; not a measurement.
{"formula": "Ta4C3", "space_group": "C2/m", "property": "relaxed structure and formation energy", "method": {"name": "r²SCAN", "program": "dft", "known_error": "On alloys and other crystals with few anions or none in our tests, it missed measured formation enthalpies by 0.05 eV per atom and volumes by 1.5% on average. Its competing phases and elements may have used any of our builds. Put on one zero, their energies agreed within 0.13 meV per atom in nine of ten, but about one magnetic run in fifty ended in another state."}, "notes": ["A learned potential took the relaxation's first steps, and DFT finished it. No distortion of lower symmetry was looked for, except any that an order of spins or orbitals brings, so the crystal may be unstable against one.", "The values with spin–orbit coupling rest on a further run, with no atom moved. All the others leave it out.", "The hull is built from a list of measured and predicted phases of these elements, in the same method. Most of those were relaxed by a learned potential and then loosely by DFT, which in a few left the potential's cell as it was.", "In our tests the cohesive energies of 22 transition metals missed by 0.4 eV per atom on average, and a compound carries its elements' errors in proportion.", "The states at the Fermi level are averaged over about 0.1 eV.", "A label such as Ta1 counts that element's sites, in the structure's order.", "The formation energy is relative to bcc Ta and graphite."], "values": {"formation_energy_eV_per_atom": -0.622, "energy_above_hull_meV_per_atom": 94, "cohesive_energy_eV_per_atom": 8.43, "band_gap_eV": 0.0, "states_at_fermi_level_per_eV_per_atom": 0.33, "unenhanced_sommerfeld_coefficient_mJ_per_K2_per_mol_of_atoms": 0.77, "density_g_per_cm3": 14.64, "volume_Å3_per_atom": 12.32, "magnetic_order": "none", "formation_energy_with_spin_orbit_eV_per_atom": -0.624, "band_gap_with_spin_orbit_eV": 0.0, "states_at_fermi_level_with_spin_orbit_per_eV_per_atom": 0.33, "dimensions_of_bonding": 3, "is_polar": false, "nearest_neighbours_Å": {"Ta–C": 2.14}, "neighbours": {"Ta1": "4 C (2 at 2.14, 1 at 2.21 and 1 at 2.26 Å) and 12 Ta at 3.10 to 3.17 Å", "Ta2": "5 C (1 at 2.17, 2 at 2.20 and 2 at 2.27 Å) and 12 Ta at 3.10 to 3.17 Å", "C1": "6 Ta (4 at 2.20 and 2 at 2.21 Å)", "C2": "6 Ta at 2.14 to 2.27 Å"}, "lowest_mixture_of_other_formulas": [{"formula": "Ta6C5", "space_group": "P3_112", "share_of_atoms": 0.786, "formation_energy_eV_per_atom": -0.718, "structure_is_by_analogy": true}, {"formula": "Ta2C", "space_group": "P-3m1", "share_of_atoms": 0.214, "formation_energy_eV_per_atom": -0.698, "structure_is_from": "the Materials Project"}], "energy_above_that_mixture_meV_per_atom": 92}, "structure": {"cell": {"a": 11.506, "b": 3.114, "c": 5.446, "beta": 117.92}, "sites": [["Ta", "4i", 0.1245, 0, 0.4556], ["Ta", "4i", 0.3737, 0, 0.0352], ["C", "2a", 0, 0, 0], ["C", "4i", 0.2617, 0, 0.2646]], "relaxed_in": "r²SCAN", "before_relaxation": {"source": "a calculated one from the Alexandria database", "space_group": "C2/m", "cell": {"a": 11.55, "b": 3.133, "c": 5.469, "beta": 117.78}, "sites": [["Ta", "4i", 0.1255, 0, 0.4554], ["Ta", "4i", 0.3731, 0, 0.034], ["C", "2a", 0, 0, 0], ["C", "4i", 0.2618, 0, 0.2651]]}}, "notes_on_the_results": {"notes": ["Through its 4 C, Ta1 shares edges with 5 Ta, and corners with 10 Ta (Ta–C–Ta 91 to 180°). Through its 5 C, Ta2 shares edges with 8 Ta, and corners with 9 Ta (Ta–C–Ta 91 to 180°).", "The crystal lies 94 meV per atom above another structure of this formula, one from our own calculations in space group R-3m. That structure has a formation energy of −0.715 eV per atom and 12.3 Å³ per atom, and is listed with 7 atoms in its primitive cell. On its own mesh of k-points, that structure's gap is zero in r²SCAN.", "No lower state came from starting with parallel spins."]}, "run_times": {"relaxation_and_ground_state": ["The learned potential PET-MAD, first guess at the structure, which DFT may not use (7 atoms): 12 s on 4 vCPUs (AMD EPYC).", "r²SCAN single point, 4 runs (7 atoms): from 10 s (120 k-points, spin-polarised) to 18 s (384 k-points, spin-polarised, light settings) on 4 vCPUs (AMD EPYC), summing to 50 s.", "r²SCAN single point (7 atoms, 1,125 k-points): 7 s on 16 vCPUs (AMD EPYC).", "r²SCAN relaxation, 2 runs (7 atoms): 11 s (480 k-points, 7 steps) and 13 s (1,125 k-points, 6 steps) on 16 vCPUs (AMD EPYC).", "r²SCAN single point with band energies (7 atoms, 512 k-points, bands at 614 k-points): 8 s on 16 vCPUs (AMD EPYC).", "r²SCAN single point with density of states (7 atoms, 243 k-points, 1,944-point k-mesh for the density of states): 8 s on 16 vCPUs (AMD EPYC).", "r²SCAN+SOC single point with density of states (7 atoms, 243 k-points, 1,944-point k-mesh for the density of states): 23 s on 16 vCPUs (AMD EPYC).", "Together these used 23 vCPU-minutes."]}}